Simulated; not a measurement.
{"formula": "Co8RuSe8", "space_group": "Fm-3m", "property": "orbital make-up of the electronic states", "method": {"name": "r²SCAN, with Löwdin's projections of the states", "program": "our DFT code", "known_error": "In our tests on 61 crystals, our DFT code and VASP agreed within 0.05 eV on a centre and 1 point on a share nine times in ten, but another choice of orbitals often changes a share by 10 to 60% of itself, and typically moves a centre by 0.1 eV, or by 0.3 for an early metal's d and 0.7 for a metal's p."}, "notes": ["Our DFT code projects the states on free atoms' orbitals, made orthogonal by Löwdin's method, and our own script averages over energy, so counts and shares are approximate.", "A shell's centre is the mean energy of the middle 80% of its filled states, over all its element's atoms, and its marks are the means around their 10% and 90% points. Its count includes its share of the bonds, so a formally empty shell has one too.", "Energies are from the Fermi level, and states are counted down to −12 eV, or −17 for Se 4p. A shell may have gaps between its marks, so its centre is a mean and needn't be a level. Weight in a distant band can pull a mark far out, and the centre too.", "Densities of states are of both spins, and are converged to about 5%, except beside narrow peaks and in dips. Those at the Fermi level are averaged over about 0.1 eV, so beside a steep edge they take in its tail.", "The rest of the states lies in shells that aren't named, such as most elements' outer s, or in no orbital, as between the atoms. Most metals' empty p shells aren't projected on, so their neighbours' counts and shares take in part of that weight.", "These states are calculated without spin–orbit coupling, which would split Se 4p.", "The remaining notes are on the crystal's structure and ground state.", "r²SCAN can give a metal moments that are too large, or that the real one lacks, and can choose the wrong order.", "r²SCAN puts the magnetic metals Cr, Fe and Co too low in energy beside many of their compounds, so this crystal's energy above the hull may be too high."], "caution": "The crystal's structure or ground state is in some doubt; see the notes after the results.", "structure": {"cell": {"a": 10.437}, "sites": [["Co", "32f", 0.3782, 0.3782, 0.3782], ["Ru", "4a", 0, 0, 0], ["Se", "8c", 0.25, 0.25, 0.25], ["Se", "24e", 0.2374, 0, 0]], "relaxed_in": "r²SCAN", "starting_structure": "a guess, made by putting other elements into another crystal's structure, and relaxing or resizing it with learned potentials"}, "values": {"filled_shells": {"Co 3d": {"electrons_per_atom": 7.9, "centre_eV": -2.08, "lower_mark_eV": -4.6, "upper_mark_eV": -0.6}, "Ru 4d": {"electrons_per_atom": 7.3, "centre_eV": -2.52, "lower_mark_eV": -6.1, "upper_mark_eV": -1.1}, "Se 4p": {"electrons_per_atom": 4.4, "centre_eV": -4.82, "lower_mark_eV": -6.6, "upper_mark_eV": -2.0}}, "states_at_the_fermi_level_per_eV_per_atom": 0.4, "mean_states_per_eV_per_atom_in_ranges_from_the_fermi_level": {"−1.5 to 0 eV": 1.15, "−0.3 to 0 eV": 0.3, "0 to 0.3 eV": 0.58, "0 to 1.5 eV": 0.72}, "shares_at_the_fermi_level_percent": {"Co 3d": 72, "Se 4p": 19, "Ru 4d": 2, "the rest": 7}, "states_at_the_fermi_level_per_eV_per_atom_of_its_element": {"Co 3d": 0.61, "Ru 4d": 0.12, "Se 4p": 0.16}}, "ground_state": {"method": "r²SCAN", "program": "our DFT code", "energy_above_hull_meV_per_atom": 80, "magnetic_order": "antiferromagnetic", "kind_of_order_is_decided_in_this_method": false}, "notes_on_the_results": {"notes": ["Within 1.5 eV of the Fermi level the density of states, per eV and atom and averaged over about 0.1 eV, is highest (1.75) at −1.45 eV. It stays above half of that from −2.53 to −0.48 eV, which reaches beyond those 1.5 eV. Within 1.5 eV of the Fermi level it is lowest (0.27) at −0.15 eV.", "The remaining notes are on the crystal's structure and ground state.", "The magnetic order is undecided, since the states that were compared may fill their orbitals differently."]}, "run_times": {"this_property": ["Our DFT code, r²SCAN single point with density of states (17 atoms, 7×7×7 k-mesh, 13×13×13 k-mesh for the density of states, spin-polarised): 5.5 min on 16 vCPUs (Intel Xeon)."]}}